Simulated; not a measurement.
{"formula": "BeGeP2", "space_group": "I-42d", "property": "point defect", "of": {"defect": "Be vacancy"}, "method": {"name": "HSE06 supercell at one k-point, with the atoms held where r²SCAN left them after a search in PBEsol, and corrected for its size", "program": "VASP 6.6.1, with our DFT code for the band gap and the permittivities, our DFT code for the step to the valence-band top, and pydefect 0.10.1 for the correction", "known_error": "This sort of defect wasn't checked systematically, but donors' levels deeper than 0.1 eV were 0.3 eV from measured ones on average, and anion vacancies' 0.5 eV. Any check of this hybrid's levels against measurement, here or in the notes, used r²SCAN's step from the supercell's highest filled level to the valence-band top. None was repeated with the hybrid's own step, which is used here. That step is calculated in our DFT code, and is taken to be the same in VASP."}, "notes": ["Charges from +4 to −2 were calculated, in a supercell of 48 atoms whose images lie 9.7 Å apart. There, at one mean-value k-point, away from Γ, VASP relaxed 33 defect structures with PBEsol, and then, with r²SCAN, the best at each charge that the defect held. A relaxation stops, often at its first step in the second functional, once it is predicted to gain under 4 meV more in the first or 8 meV in the second, and that gain is counted. One that runs out of steps may have up to 50 meV left. The size correction (after Kumagai and Oba) uses a static permittivity of 10.6 to 10.9 by axis.", "The remaining notes are on the crystal's structure and ground state.", "The gap in r²SCAN is typically 20 to 30% too narrow, by our tests."], "caution": "Some of these results are doubtful; see the notes after them.", "values": {"host_band_gap_eV": 1.62, "stable_charges": null, "transition_levels": [{"charges": "+2/+1", "above_valence_band_eV": 0.22, "below_conduction_band_eV": 1.4}, {"charges": "+1/-1", "above_valence_band_eV": null, "below_conduction_band_eV": null}, {"charges": "-1/-2", "above_valence_band_eV": 0.83, "below_conduction_band_eV": 0.79}]}, "structure": {"cell": {"a": 5.185, "c": 10.399}, "sites": [["Be", "4a", 0, 0, 0], ["Ge", "4b", 0, 0, 0.5], ["P", "8d", 0.2245, 0.25, 0.125]], "relaxed_in": "r²SCAN", "starting_structure": "a calculated one from the Materials Project"}, "ground_state": {"method": "r²SCAN", "program": "our DFT code", "energy_above_hull_meV_per_atom": 0, "magnetic_order": "none"}, "notes_on_the_results": {"notes": ["VASP then ran HSE06 on six of the defect's structures and on the perfect cell, with the atoms held. Those are the states that were stable in r²SCAN or might become so, and the hybrid hasn't tested any other charge. The valence-band top is the perfect cell's highest level, moved by HSE06's own step from its k-point to the true top, and the gap of 1.6 eV is HSE06's by our DFT code. The step from the perfect cell's highest filled level to the valence-band top is 0.63 eV, by two HSE06 runs in our DFT code on r²SCAN's structures: the perfect supercell at its one k-point, and the crystal's own cell on a k-mesh. Having only one k-point shifts that level, usually downwards through the exact exchange, and counting the step from it cancels that error.", "At a charge of 0 it was run only without spin, between two states that have spin. So a lower state there may have been missed, and the level that skips it isn't settled.", "As the Fermi level rises through the gap, the defect's charge seems to go from +2 to +1, then −1, then −2. (+2/+1) lies 0.22 eV above the valence-band top and 1.40 eV below the conduction-band bottom. (+1/−1) isn't settled, and came out 0.54 eV above the valence-band top and 1.07 eV below the conduction-band bottom. It takes more than one electron at once, but there the charge 0 lies 0.03 eV higher, so near that a negative U isn't shown. (−1/−2) lies 0.83 eV above the valence-band top and 0.79 eV below the conduction-band bottom.", "Counting from the valence-band top, the study from r²SCAN's energies, in the same gap, has (+2/+1) at 0.19 eV; (+1/−1) at 0.53 eV; (−1/−2) at 0.95 eV.", "At a charge of −2, its 4 nearest P (at first 2.17 Å away) move about 0.1 Å inwards. At a charge of −1, with one unpaired electron and 57% of the atoms' spin on two P, its 4 nearest P (at first 2.17 Å away) move about 0.05 Å inwards. At a charge of +1, with one unpaired electron and 52% of the atoms' spin on two Ge, one P atom nearby moves 2.1 Å, into the empty site, and then has 3 P at 2.25 Å. At a charge of +2, one P atom nearby moves 2.1 Å, into the empty site, and then has 3 P at 2.23 Å.", "At a charge of 0 or above, the vacancy's holes can bond the anions around it in many ways. So further starting structures brought those anions together, or moved one towards the empty site. The most promising new structures, if any, were also relaxed in r²SCAN, and count where it finds them clearly lower. A still lower one isn't ruled out. That near the valence-band top, and at so high a charge, (+2/+1) may not lie in the gap at all, given the error of the correction for the cell's size.", "At a charge of +1 and +2 it has in effect become P on Be's site beside a vacancy of P. No barrier to that change was calculated, so a plain vacancy may persist, with other levels. Only the nearest neighbours are listed, so longer bonds may be left out.", "The study in r²SCAN has these doubts, which the hybrid hasn't tested. With the Fermi level at the valence-band top, Ge on Be's site and a distant vacancy of Ge together cost 0.6 eV less, so there this vacancy may turn into such a pair."]}, "run_times": {"this_property": ["Our DFT code, r²SCAN single point (8 atoms, 75 k-points): 6 s on 4 vCPUs (AMD EPYC).", "Our DFT code, HSE06 single point with band energies (8 atoms, 147 k-points, bands at 1 k-point): 7.2 min on 16 vCPUs (AMD EPYC).", "Our DFT code, r²SCAN single point with band energies (8 atoms, 147 k-points, bands at 4 k-points): 7 s on 4 vCPUs (AMD EPYC).", "Our DFT code, r²SCAN DFPT Γ-point phonons, permittivity and Born charges with their ground state (8 atoms, 147 k-points, further k-points of its own for the field's response): 70 s on 4 vCPUs (Intel Xeon Platinum 8488C).", "pydefect, finite-size charge corrections, 39 runs: 1 to 3 s each on 4 vCPUs (AMD EPYC), summing to 89 s.", "Our DFT code, HSE06 single point of the perfect supercell for the step to the valence-band top (48 atoms, 1 k-point): 12 s on 16 vCPUs (Intel Xeon).", "Our DFT code, HSE06 single point with band edges for the step to the valence-band top (8 atoms, 180 k-points): 16 s on 16 vCPUs (Intel Xeon).", "Its runs, timed or not, include those on the perfect crystal, and the semilocal search for the defect's structures."]}}